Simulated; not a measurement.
{"formula": "Li2HgCl4", "space_group": "P-42m", "property": "orbital make-up of the electronic states", "method": {"name": "r²SCAN+rVV10, with Löwdin's projections of the states", "program": "our DFT code", "known_error": "In our tests on 61 crystals, our DFT code and VASP agreed within 0.05 eV on a centre and 1 point on a share nine times in ten, but another choice of orbitals often changes a share by 10 to 60% of itself, and typically moves a centre by 0.1 eV, or by 0.3 for an early metal's d and 0.7 for a metal's p."}, "notes": ["Our DFT code projects the states on free atoms' orbitals, made orthogonal by Löwdin's method, and our own script averages over energy, so counts and shares are approximate.", "A shell's centre is the mean energy of the middle 80% of its filled states, over all its element's atoms, and its marks are the means around their 10% and 90% points. Its count includes its share of the bonds, so a formally empty shell has one too.", "Energies are from the valence-band top, and states are counted down to −17 eV. A shell may have gaps between its marks, so its centre is a mean and needn't be a level. Weight in a distant band can pull a mark far out, and the centre too.", "The shares of the highest filled and the lowest empty state are means over any states that are degenerate with them. Those within 0.3 eV can differ, since a flatter band nearby can outweigh that state.", "These states are calculated without spin–orbit coupling, which would split Hg 5d.", "The remaining notes are on the crystal's structure and ground state.", "The gap of a halide in r²SCAN+rVV10 is typically 25 to 35% too narrow, by our tests."], "caution": "Some of these results are doubtful; see the notes after them.", "values": {"filled_shells": {"Hg 5d": {"electrons_per_atom": 10.0, "centre_eV": -4.9, "lower_mark_eV": -5.1, "upper_mark_eV": -2.7}, "Cl 3p": {"electrons_per_atom": 5.7, "centre_eV": -1.21, "lower_mark_eV": -3.2, "upper_mark_eV": -0.3}}, "shares_within_0.3_eV_of_the_valence_band_top_percent": {"Cl 3p": 91, "Hg 5d": 7, "the rest": 1}, "shares_within_0.3_eV_of_the_conduction_band_bottom_percent": {"Cl 3p": 27, "the rest": 73}, "shares_of_the_highest_filled_state_percent": {"Cl 3p": 91, "Hg 5d": 8, "the rest": 1}, "shares_of_the_lowest_empty_state_percent": {"Cl 3p": 24, "the rest": 76}}, "structure": {"cell": {"a": 5.455, "c": 5.597}, "sites": [["Li", "2e", 0.5, 0, 0], ["Hg", "1b", 0.5, 0.5, 0.5], ["Cl", "4n", 0.2351, 0.2351, 0.2381]], "relaxed_in": "r²SCAN+rVV10", "starting_structure": "a calculated one from the Alexandria database"}, "ground_state": {"method": "r²SCAN+rVV10", "program": "our DFT code", "energy_above_hull_meV_per_atom": 55, "magnetic_order": "none"}, "notes_on_the_results": {"notes": ["The rest of the states lies in shells that aren't named, such as most elements' outer s, or in no orbital, as between the atoms. At the conduction-band bottom it is so large that the named shells are a poor description. Most metals' empty p shells aren't projected on, so their neighbours' counts and shares take in part of that weight.", "The remaining notes are on the crystal's structure and ground state.", "Another structure of this formula, one built by analogy with a form of Li₂ZnCl₄, in space group Fd-3m, lies 31 meV per atom below the crystal."]}, "run_times": {"this_property": ["Our DFT code, r²SCAN+rVV10 single point with density of states (7 atoms, 5×5×5 k-mesh, 10×10×10 k-mesh for the density of states): 11 s on 16 vCPUs (Intel Xeon)."]}}